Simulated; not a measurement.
{"formula": "BiIn2CrO6", "space_group": "R3", "property": "magnetic ground state among collinear orders", "method": {"name": "r²SCAN+U (U = 1 eV on Cr)", "program": "dft", "known_error": "On oxides and halides with a U in our tests, it told rightly whether a magnet has a net moment or is an antiferromagnet in 158 of 184, missed measured ordered moments by 0.3 μB on average, and gave an order to 10 of 11 that really have none. Its competing phases and elements may have used any of our builds. Put on one zero, their energies agreed within 0.13 meV per atom in nine of ten, but about one magnetic run in fifty ended in another state."}, "notes": ["The moments are spins alone, and a site's is that within a sphere whose radius is about 0.4 of its atom's shortest bond.", "The values with spin–orbit coupling rest on a further run, with no atom moved and the spins started along c. All the others leave it out.", "In our tests on oxides, the gap in r²SCAN with a U missed measured ones by 0.5 eV on average, and was about as often too wide as too narrow.", "With spin–orbit coupling a gap in r²SCAN+U is usually too narrow, so it needn't be nearer the real one than the gap without."], "caution": "Some of these results are doubtful; see the notes after them.", "structure": {"cell": {"a": 5.516, "c": 14.617}, "sites": [["Bi", "3a", 0, 0, 0], ["In", "3a", 0, 0, 0.2158], ["In", "3a", 0, 0, 0.7292], ["Cr", "3a", 0, 0, 0.521], ["O", "9b", 0.0059, 0.6487, 0.7874], ["O", "9b", 0.0732, 0.3792, 0.278]], "relaxed_in": "r²SCAN+U (U = 1 eV on Cr)", "starting_structure": "a calculated one from the Alexandria database"}, "values": {"magnetic_order": "antiferromagnetic", "kind_of_order_is_decided_in_this_method": true, "net_moment_μB_per_formula_unit": 0.0, "site_moments_μB": {"Cr": [2.47, -2.47]}, "with_spin_orbit": {"sizes_of_spin_moments_μB": {"Cr": 2.47}}, "without_it_on_the_same_k_points": {"sizes_of_spin_moments_μB": {"Cr": 2.47}}, "list_of_orders": [{"order": "the ground state's order (spins opposed in none of the Cr–Cr pairs at 5.52 Å and all at 5.82 Å)", "energy_meV_per_magnetic_atom": -1.1}, {"order": "spins opposed in 2/3 of the Cr–Cr pairs at 5.52 Å and 1/3 at 5.82 Å", "energy_meV_per_magnetic_atom": -0.4}, {"order": "spins opposed in 2/3 of the Cr–Cr pairs at 5.52 Å and 2/3 at 5.82 Å", "energy_meV_per_magnetic_atom": -0.3}, {"order": "parallel spins", "energy_meV_per_magnetic_atom": 0}]}, "ground_state": {"method": "r²SCAN+U", "program": "dft", "energy_above_hull_meV_per_atom": 98}, "notes_on_the_results": {"notes": ["By their coarse meshes of k-points, the list's energies can be several meV off.", "Spins are parallel out to 5.52 Å, and opposed in all of the Cr–Cr pairs at 5.82 Å and in all at 8.02 Å. The spins form alternating (001) layers, 4.9 Å apart.", "This is the lowest state found from five collinear starts. The list's distances and energies, per Cr, are from rougher runs with fewer k-points, on the structure relaxed from parallel spins. With the full k-points, and relaxed only where that promised a gain, this state lies 1.0 meV per Cr below parallel spins. Relaxing this order promised next to no gain, so its structure is the one to which the parallel start relaxed. The list leaves out the state without moments, which lies at +3366."]}}